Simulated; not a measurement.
{"formula": "RuS2", "space_group": "Pa-3", "property": "self-trapping of a carrier as a small polaron", "of": {"carrier": "electron"}, "method": {"name": "r²SCAN supercell at one k-point, searched from several distortions in PBEsol, with the carrier's self-interaction avoided by taking its energy from an orbital of the distorted, neutral cell and its forces from a run with a twentieth of it", "program": "VASP 6.6.1, with our DFT code for the permittivities", "known_error": "In 34 cases in oxides and halides, of which only three were free holes, it agreed with measurement on whether a carrier traps itself."}, "notes": ["A starting distortion around a single atom was calculated for Ru, and for no other element."], "values": {"trapping_energy_eV": 0.0}, "structure": {"cell": {"a": 5.632}, "sites": [["Ru", "4a", 0, 0, 0], ["S", "8c", 0.3879, 0.3879, 0.3879]], "relaxed_in": "r²SCAN", "starting_structure": "a measured one from the Crystallography Open Database"}, "ground_state": {"method": "r²SCAN", "program": "our DFT code", "energy_above_hull_meV_per_atom": 0, "magnetic_order": "none"}, "notes_on_the_results": {"notes": ["The supercell has 48 atoms, and its images lie 9.8 Å apart. In that cell, at one mean-value k-point, away from Γ, VASP relaxed two starting distortions with PBEsol, in which none bound the electron, and then the likeliest of them with r²SCAN. In r²SCAN, at that k-point, the undistorted cell's lowest empty orbital is 73% on S and 27% on Ru, counting only what lies within spheres about the atoms, which would miss much of it if it is s-like.", "No self-trapped electron was found. From the likeliest starting structure it spread too far to count as localised in both functionals, even when the forces that it exerts on the atoms were artificially increased. So the trapping energy is given as 0. A large polaron, wider than the cell, isn't ruled out.", "The remaining notes are on the crystal's structure and ground state.", "An estimate puts this formula's other structure higher. It rests on a stored DFT result in ABINIT's r²SCAN, shifted by a fit to the scale of our DFT code's r²SCAN. Only the shift depends on a structure that a learned potential relaxed.", "At its size, the gap in r²SCAN is typically 20 to 40% too narrow, by our tests, and can be under half the real one."]}, "run_times": {"this_property": ["Our DFT code, r²SCAN single point (12 atoms, 54 k-points): 6 s on 4 vCPUs (AMD EPYC).", "Our DFT code, r²SCAN DFPT Γ-point phonons, permittivity and Born charges with their ground state (12 atoms, 128 k-points, further k-points of its own for the field's response): 30 s on 16 vCPUs (AMD EPYC)."]}}